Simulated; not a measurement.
{"formula": "Zn2MnTa2O8", "space_group": "C2/c", "property": "refractive index and optical absorption", "method": {"name": "r²SCAN+U by independent particles, moved to HSE06's gap, without excitons, local fields, phonons or spin–orbit coupling", "program": "dft", "known_error": "We have no test on magnets, and in our tests on 54 other crystals with direct gaps over 1.2 eV, it missed the refractive index measured below the gap by 3% on average."}, "notes": ["In a magnet one shift for all transitions is crude, and those within an ion's own shell, which colour many such crystals, are missing.", "The onsets share the error of HSE06's gap. In our tests on 44 magnetic insulators of 3d metals, HSE06 missed the measured gap, mostly an edge of absorption, by 0.7 eV on average, and was usually too wide.", "Coordinates of k are in the reciprocal axes of the conventional cell.", "The remaining notes are on the crystal's structure and ground state.", "In our tests on oxides of divalent Mn or Ni, the gap in r²SCAN with a U was mostly too narrow, by up to 1.8 eV.", "r²SCAN+U can choose the wrong magnetic order, or give one to a crystal that really has none."], "structure": {"cell": {"a": 19.35, "b": 5.911, "c": 5.243, "beta": 90.22}, "sites": [["Zn", "8f", 0.22, 0.1522, 0.2341], ["Mn", "4e", 0, 0.156, 0.25], ["Ta", "8f", 0.1173, 0.3404, 0.7339], ["O", "8f", 0.0609, 0.1254, 0.5935], ["O", "8f", 0.0718, 0.3908, 0.0656], ["O", "8f", 0.1805, 0.396, 0.4354], ["O", "8f", 0.1941, 0.1466, 0.8649]], "relaxed_in": "r²SCAN+U (U = 1.7 eV on Mn)", "starting_structure": "a measured one from the Crystallography Open Database"}, "values": {"refractive_index_at_long_wavelengths": 2.07, "electronic_permittivity": 4.29, "refractive_index_at_589_nm": 2.12, "refractive_index_at_589_nm_by_polarisation": {"at 42° from a": 2.1, "along b": 2.12, "at 42° from c": 2.14}, "birefringence_at_long_wavelengths": 0.032, "birefringence_at_589_nm": 0.035, "abbe_number": 30, "onset_of_direct_absorption_at_1_per_μm_eV": 4.23, "onset_above_band_gap_eV": 0.02, "onset_of_direct_absorption_at_10_per_μm_eV": 4.55, "direct_absorption_at_589_nm_per_μm": 0, "efficiency_of_an_ideal_solar_cell_0.5_μm_thick_by_direct_absorption_percent": 0.0}, "ground_state": {"method": "r²SCAN+U", "program": "dft", "energy_above_hull_meV_per_atom": 8, "magnetic_order": "antiferromagnetic"}, "notes_on_the_results": {"notes": ["Every transition is moved up by 0.97 eV, which makes the least direct gap 4.23 eV, as in HSE06. That is also its band gap, to within 0.02 eV.", "The transition across r²SCAN+U's least direct gap, at a point near k = (0.02, 0.21, −0.49), is weak: its Kane energy 2|p|²/m is 0.09 eV, as a mean over polarisations. The first transition at that point whose mean Kane energy is 1 eV or more lies 2.40 eV higher.", "The polarisations' onsets lie close together: their spread, from where one reaches 1 per μm to where all do, is 0.06 eV.", "Up to 11 eV, the mean ε₂, smoothed, has peaks of 1.4 at 5.3 eV and 5.6 at 7.2 eV."]}, "run_times": {"this_property": ["HSE06 single point with band energies (26 atoms, 25 k-points, bands at 3 k-points, spin-polarised): 2.0 min on 16 vCPUs (Intel Xeon 6975P-C).", "r²SCAN+U single point with independent-particle optics, 2 runs (26 atoms, 128 k-points, spin-polarised): 70 s (1 k-point for the optics, 69 empty bands) and 23 min (99 empty bands) on 16 vCPUs (AMD EPYC).", "Together these used 6.9 vCPU-hours."]}}